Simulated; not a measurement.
{"formula": "FeSb2F8", "space_group": "P-1", "property": "dielectric response", "method": {"name": "r²SCAN+U+rVV10 (U = 2.5 eV on Fe) finite displacements for the vibrations and the Born charges, by forces and Berry phases, and HSE06 perturbation theory for the electronic permittivity, at 0 K, in its magnetic order", "program": "dft", "known_error": "In our tests of this method on magnetic insulators in which HSE06 gave a value, most of them with a U, the electronic permittivity was typically 5% from the measured one (12 crystals, whose mean errors reached 10%), and the static one typically 7% (15, many measured at room temperature, whose mean errors reached 21%), but no tested crystal was made of layers or chains."}, "notes": ["The indices and the reflectance, at normal incidence, hold well below the gap and above the vibrations, and the polarisability is by Clausius and Mossotti's relation. A single permittivity is a mean over directions, and the single index and the reflectance follow from the mean electronic permittivity. The principal indices are listed lowest first, and the birefringence is their spread.", "Tensors have x along a and y in the plane of a and b, and a Born tensor is that of the atom at its site's listed position, with a row for each direction of the field. An element's sites are numbered in the structure's order.", "The listed frequencies are harmonic, at Γ and transverse, with each degenerate set given once. Stability away from Γ wasn't calculated.", "The values leave out spin–orbit coupling.", "The remaining notes are on the crystal's structure and ground state.", "In our tests on five chlorides and bromides, the gap in r²SCAN with a U was up to 1.5 eV too narrow. We have tested no fluoride, whose gap may be several eV too narrow.", "r²SCAN+U+rVV10 can choose the wrong magnetic order, or give one to a crystal that really has none.", "With a U, an order of the d orbitals can distort a crystal far more than it really does."], "caution": "Some of these results are doubtful; see the notes after them.", "values": {"static_permittivity": 11.5, "electronic_permittivity": 2.72, "ionic_permittivity": 8.82, "refractive_index": 1.65, "principal_refractive_indices": [1.595, 1.667, 1.688], "birefringence": 0.093, "reflectance_below_the_gap": 0.06, "electronic_polarisability_Å3_per_formula_unit": 13.8, "static_permittivity_tensor": [[6.37, -2.49, -1.42], [-2.49, 13.1, -2.2], [-1.42, -2.2, 15.2]], "electronic_permittivity_tensor": [[2.57, -0.06, -0.04], [-0.06, 2.76, -0.03], [-0.04, -0.03, 2.84]], "born_charges_e": [{"site": "Fe", "mean": 2.58, "tensor": [[2.29, -0.17, -0.16], [0.23, 2.54, 0.04], [0, 0, 2.92]]}, {"site": "Sb", "mean": 3.88, "tensor": [[3.33, -0.33, -0.21], [-0.52, 3.96, -0.34], [-0.25, -0.33, 4.34]]}, {"site": "F1", "mean": -1.24, "tensor": [[-1.74, 0.3, 0.32], [0.53, -1.09, -0.44], [0.5, -0.44, -0.88]]}, {"site": "F2", "mean": -1.35, "tensor": [[-0.83, 0.4, 0.04], [0.52, -1.44, 0.68], [-0.18, 0.8, -1.77]]}, {"site": "F3", "mean": -1.4, "tensor": [[-0.82, 0.21, 0.3], [0.06, -1.27, 0.75], [0.44, 0.61, -2.1]]}, {"site": "F4", "mean": -1.18, "tensor": [[-1.07, -0.48, -0.36], [-0.71, -1.42, -0.67], [-0.52, -0.63, -1.05]]}], "infrared_active_frequencies_cm-1": [98, 106, 122, 141, 189, 194, 229, 239, 268, 272, 283, 348, 427, 457, 529], "permittivity_that_each_adds": [0.29, 2.32, 2.2, 0.05, 0.58, 0.41, 0.71, 0.5, 0.08, 0.3, 0.09, 0.73, 0.06, 0.29, 0.22], "other_optical_frequencies_cm-1": [74, 102, 111, 122, 124, 168, 213, 232, 248, 258, 304, 342, 432, 470, 549], "highest_polar_longitudinal_frequency_cm-1": 602}, "structure": {"cell": {"a": 5.102, "b": 5.735, "c": 5.905, "alpha": 73.57, "beta": 74.88, "gamma": 77.75}, "sites": [["Fe", "1a", 0, 0, 0], ["Sb", "2i", 0.314, 0.34, 0.3344], ["F", "2i", 0.0926, 0.6309, 0.5861], ["F", "2i", 0.2233, 0.6396, 0.0537], ["F", "2i", 0.2405, 0.0575, 0.6688], ["F", "2i", 0.2762, 0.1209, 0.1432]], "relaxed_in": "r²SCAN+U+rVV10 (U = 2.5 eV on Fe)", "starting_structure": "a calculated one from the Alexandria database"}, "ground_state": {"method": "r²SCAN+U+rVV10", "program": "dft", "energy_above_hull_meV_per_atom": 24, "magnetic_order": "antiferromagnetic"}, "notes_on_the_results": {"notes": ["Those differ slightly, which adds to the error of any difference between the runs, and can by itself fail a check.", "Perturbation theory here doesn't take r²SCAN with spin, so the electronic permittivity is HSE06's, on the same structure. The field's k-mesh was a little too coarse. So HSE06's response is corrected by half of the change that PBEsol+U shows from that mesh to a converged one, since HSE06's electronic permittivity changed by about that share in our tests. Uncorrected, the mean electronic permittivity is 2.72.", "Light that passes straight through the layers has indices of 1.643 and 1.686, which differ by 0.043.", "For a field straight across the layers the static permittivity is 8.43. Of the 8.82 that the ions add to the mean permittivity, 2.32 comes from the vibration at 106 cm⁻¹ (kinetic energy 84% F), 2.20 from that at 122 cm⁻¹ (56% F, 24% Sb and 21% Fe) and 0.73 from that at 348 cm⁻¹ (73% F and 26% Fe). The lowest vibration that adds 0.1 or more is at 98 cm⁻¹ (89% F), and adds 0.29. The polar vibrations' mean frequency, weighted by what each adds and taken over inverse squares, is 140 cm⁻¹.", "The lowest optical vibration's kinetic energy is 95% F, and the highest one's 92% F.", "The structure's symmetry forbids piezoelectricity.", "For comparison, the crystal was relaxed again and calculated wholly in PBEsol, with a U of 3.5 eV on Fe, without dispersion forces. Its volume there is 3.5% larger. Its gap on the k-mesh is then 3.22 eV. That gives a mean electronic permittivity of 2.98 and a static one of 14.1, with the lowest vibration at 73 cm⁻¹. That relaxation, and any run in PBEsol with phonons or Berry phases, count in this record's times, but not in its values.", "The remaining notes are on the crystal's structure and ground state.", "The crystal's relaxation began in space group C2/m with 11 atoms in the primitive cell, and didn't keep that symmetry."]}, "run_times": {"this_property": ["r²SCAN+U+rVV10 finite-difference Γ-point phonons with their ground state (22 atoms, 32 k-points, spin-polarised): 14 min on 16 vCPUs (AMD EPYC).", "r²SCAN+U+rVV10 single point with Berry-phase polarisation, 34 runs (22 atoms, 40 k-points, spin-polarised): 15 to 40 s each on 16 vCPUs (AMD EPYC), summing to 18 min.", "HSE06 single point (22 atoms, 12 k-points, spin-polarised): 4.4 min on 16 vCPUs (AMD EPYC).", "HSE06 DFPT permittivity and Born charges with their ground state (22 atoms, 12 k-points, spin-polarised): 15 min on 32 vCPUs (AMD EPYC).", "PBEsol+U single point, 6 runs (22 atoms, spin-polarised): from 9 s (24 k-points, light settings) to 19 s (32 k-points) on 4 vCPUs (AMD EPYC), summing to 72 s.", "PBEsol+U single point (22 atoms, 144 k-points, spin-polarised): 22 s on 16 vCPUs (AMD EPYC).", "PBEsol+U search for the lowest filling of the orbitals, 3 runs (22 atoms, 12 k-points, spin-polarised, light settings): 9 to 46 s each on 4 vCPUs (AMD EPYC), summing to 66 s.", "PBEsol+U single point with band energies, 6 runs (22 atoms, 144 k-points, spin-polarised): from 18 s (bands at 30 k-points) to 44 s (bands at 131 k-points) on 16 vCPUs (AMD EPYC), summing to 2.9 min.", "PBEsol+U DFPT permittivity and Born charges with their ground state (22 atoms, 12 k-points, spin-polarised): 81 s on 16 vCPUs (AMD EPYC).", "PBEsol+U DFPT permittivity and Born charges with their ground state (22 atoms, 32 k-points, further k-points of its own for the field's response, spin-polarised): 1.7 min on 16 vCPUs (AMD EPYC).", "PBEsol+U relaxation, 2 runs (22 atoms, spin-polarised): 33 s (32 k-points, 12 steps) and 34 s (144 k-points, 2 steps) on 16 vCPUs (AMD EPYC).", "PBEsol+U DFPT Γ-point phonons, permittivity and Born charges with their ground state (22 atoms, 32 k-points, 160-point k-mesh for the field's response in a reduced basis, spin-polarised): 47 min on 16 vCPUs (AMD EPYC).", "Together these used 32 vCPU-hours."]}}